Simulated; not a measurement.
{"formula": "Rb2TlFeO4", "space_group": "I-4", "property": "magnetic ordering temperature, exchange couplings and magnons", "method": {"name": "r²SCAN+U (U = 2.5 eV on Fe) fit to collinear orders' energies, with a classical Monte Carlo", "program": "The DFT code and UppASD 6.0.2", "known_error": "On oxides and fluorides with a U it was mostly too low, and came within a quarter of the measured ordering temperature for 7 of 9 in our first test but only 1 of 11 in a second, where it gave 0.1 to 2 times the measured one, and it was far too high for a ferromagnetic iodide."}, "notes": ["The couplings are from the energies of collinear orders, with the relaxed crystal held. 14 runs were made, in cells of up to 32 atoms. The k-meshes have 16 to 36 points.", "The magnons are from linear spin-wave theory without anisotropy.", "The Curie–Weiss temperature is much rougher than an ordering temperature, and can have the wrong sign where couplings compete.", "A coupling's neighbours are the number of such pairs that an atom of its first site has, on average.", "With the same couplings, quantum spins S would have mean-field and Curie–Weiss temperatures (S + 1)/S times as large as these classical ones.", "With a U the couplings and magnons may still be too strong. Classical spins order too low, which can hide that in the temperature.", "The values leave out spin–orbit coupling.", "The remaining notes are on the crystal's structure and ground state.", "In our tests on oxides, the gap in r²SCAN with a U missed measured ones by 0.5 eV on average, and was about as often too wide as too narrow.", "r²SCAN+U can choose the wrong magnetic order, or give one to a crystal that really has none."], "caution": "Some of these results are doubtful; see the notes after them.", "structure": {"cell": {"a": 6.137, "c": 7.887}, "sites": [["Rb", "2a", 0, 0, 0], ["Rb", "2c", 0, 0.5, 0.25], ["Tl", "2b", 0, 0, 0.5], ["Fe", "2d", 0, 0.5, 0.75], ["O", "8g", 0.1401, 0.275, 0.6295]], "relaxed_in": "r²SCAN+U (U = 2.5 eV on Fe)", "starting_structure": "a calculated one from the Alexandria database"}, "values": {"neel_temperature_K": 24, "mean_field_temperature_K": 36, "curie_weiss_temperature_K": -70, "model_keeps_the_order": true, "magnon_bandwidth_meV": 5.5, "fastest_magnon_speed_km_per_s": 3.3, "slowest_magnon_speed_km_per_s": 1.5, "mean_spins_with_what_they_induce_μB": {"Fe": 5.0}, "chief_couplings": [{"pair": "Fe–Fe", "distance_Å": 5.86, "neighbours": 8, "spins": "opposed", "J_meV": -1.71}, {"pair": "Fe–Fe", "distance_Å": 6.14, "neighbours": 4, "spins": "parallel", "J_meV": -1.09}]}, "ground_state": {"method": "r²SCAN+U", "program": "dft", "energy_above_hull_meV_per_atom": 54, "magnetic_order": "antiferromagnetic"}, "notes_on_the_results": {"notes": ["They are fitted to E = −Σ J e·e over pairs of unit vectors, so a positive J favours parallel spins. There are 4 couplings, out to 8.7 Å, which take in those of longer bonds. Of the couplings, 2 are too small to tell from none, and taken as none. The fit misses the energies by 0.10 meV per spin, where those energies span 14 meV per spin.", "All of one atom's couplings add up to: Fe +9.28 meV. In such a sum each counts as positive where it favours this order. In the model, parallel spins lie 14 meV per spin above this order, with the structure held.", "In the model this order is stable against every small turn, so no spiral, canting or other order lies lower.", "Couplings that oppose this order cancel 32% of those that favour it. The Monte Carlo's figure is sensitive to errors in that share."]}, "run_times": {"this_property": ["r²SCAN+U single point, 8 runs (spin-polarised): from 16 s (16 atoms, 36 k-points) to 50 s (32 atoms, 16 k-points) on 4 vCPUs (Intel Xeon), summing to 3.7 min.", "r²SCAN+U single point, 6 runs (spin-polarised): from 6 s (32 atoms, 16 k-points) to 21 s (32 atoms, 18 k-points) on 16 vCPUs, summing to 68 s.", "UppASD, classical Heisenberg Monte Carlo temperature scan with the model's ground state and spin waves (2 spins and 12 couplings per cell, supercells of some thousands of spins): 24 s on 16 vCPUs (AMD EPYC).", "Together these used 39 vCPU-minutes."]}}